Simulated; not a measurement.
{"material": "Zr₃Cu₄Si₂ on GaN(10-10)", "family": "contacts to nitride semiconductors", "design": {"semiconductor": "GaN", "face": "(10-10)", "contact": "Zr3Cu4Si2"}, "name": "Zr₃Cu₄Si₂ on GaN(10-10)", "semiconductor": "GaN", "semiconductor_face": "(10-10)", "contact": "Zr3Cu4Si2", "contact_structure": "relaxed from COD 1539121", "contact_space_group": "P-62m", "spin": "none, so any magnetic order is left out", "terminating_element": null, "segregated_element": null, "method": "Periodic cells of alternating semiconductor and contact, each with two interfaces and its own orientation of the contact, which takes the strain. The learned potential PET-MAD chose each cell's endings and arrangement. Our DFT code then relaxed all but the semiconductor's middle in r²SCAN (PAW, 480 eV). A barrier joins r²SCAN's Fermi level to the bulk's HSE06 band edges through the electrostatic potential in that middle, with spin–orbit coupling in the valence edge. It and the interface energy are means of the cell's two interfaces. The interface energy is against the bulk semiconductor and the strained contact, whose strain energy is the learned potential's, at the chemical potentials given, which are in the middle of any range that is left free, and against the pure element for any added atoms. That with no reservoir has each cell at the potentials that favour it least, of those that the two crystals allow. A relaxation has settled once its forces are under 0.12 eV/Å and the next step promises under 0.03 eV, or once they are under 0.35 eV/Å and two steps have gained under 0.03 eV.", "check_against_measurements": {"summary": "This method failed its comparison with measurements on such contacts. Against published electron barriers of 13 contacts on GaN and AlN, it was 1.16 eV off (root mean square), though studies of n-type and p-type layers differ by more than that among themselves. Within one study, the difference between two contacts was 1.00 eV off, which is worse than the 0.42 eV of predicting none. AlGaN₂, BN, most compounds and interface energies are unchecked. That comparison came before the search was made to favour stoichiometric faces, and a rerun of most of its cases was still worse than predicting none. The calculated gaps of GaN and AlN are 3.15 and 5.61 eV, against a measured 3.43 (Liu et al., MRS Proceedings) and 6.02 (Physical Review B 82, 075208, 2010). So these values are this method's, and aren't known to be a real contact's.", "properties": {}}, "notes": ["every interface is clean and at 0 K; the search lets the outer 3 to 4 Å of each crystal mix, which for a reactive metal can take up most or all of the contact, as that may be only 11 Å thick", "the search is short and can miss the lowest arrangement, and the barriers have no image lowering or band bending", "the k-mesh is shifted to leave out the zone's centre, so states at a band's very edge aren't sampled; a negative barrier means that the Fermi level lies in the band, and its size is rough", "VASP supplied the band edges' small steps from the k-mesh to the true extrema, and the spin–orbit shift", "in choosing the cells, any more or less N than a stoichiometric face has was priced at whichever end of the semiconductor's range of chemical potentials favours it least"], "caution": "Some of these results are doubtful; see the notes after them.", "electron_barrier_eV": 0.81, "hole_barrier_eV": 2.34, "hse06_band_gap_eV": 3.15, "interface_energy_J_per_m2": -0.39, "interface_energy_with_no_reservoir_J_per_m2": 1.18, "values_are": "means over the cells", "cells_without_a_result": 0, "barrier_standard_error_eV": 1.17, "barrier_standard_error_is": "from the difference between a cell's two interfaces", "chemical_potentials_against_the_elements_eV": {"Ga": -0.65, "N": -0.65, "Zr": -0.57, "Cu": -0.42, "Si": -0.85}, "cells": [{"contact_face": "(0001)", "contact_strains_percent": [0.7, -5.3], "area_angstrom2": 33.1, "formula": "Cu12Ga26N29Si6Zr13", "electron_barrier_eV": 0.81, "hole_barrier_eV": 2.34, "interface_energy_J_per_m2": -0.39, "rough_electron_barriers_at_the_semiconductors_upper_and_lower_faces_from_the_field_in_its_middle_eV": [1.98, -0.36], "k_mesh": [6, 6, 1], "largest_force_eV_per_angstrom": 0.113, "relaxation_settled": true, "thickest_mixed_layer_angstrom": 2.2, "contact_atoms": 31, "contact_atoms_over_3.6_angstrom_from_the_semiconductors": 15, "structure_from_the_learned_potential": {"lattice_angstrom": [[3.188, 5.194, 0.0], [-3.188, 5.194, 0.0], [0.126, 2.538, 33.809]], "species": ["Cu", "Cu", "Si", "Cu", "Si", "Cu", "Ga", "Zr", "Zr", "Zr", "N", "N", "Zr", "Ga", "N", "Ga", "N", "N", "N", "Ga", "Ga", "Ga", "N", "Ga", "N", "Ga", "N", "Ga", "N", "Ga", "N", "Ga", "N", "Ga", "N", "Ga", "N", "Ga", "N", "Ga", "N", "Ga", "N", "Ga", "N", "Ga", "N", "Ga", "N", "Ga", "N", "Ga", "N", "Ga", "Ga", "N", "N", "N", "Ga", "Ga", "N", "N", "N", "Zr", "Ga", "N", "Zr", "Zr", "Cu", "Si", "Si", "Cu", "Cu", "Zr", "Zr", "Zr", "Cu", "Si", "Si", "Cu", "Cu", "Cu", "Zr", "Zr", "Zr", "Cu"], "cartesian_positions_angstrom": [[-0.686, 6.995, -13.217], [2.525, 4.325, -13.111], [-0.055, 1.34, -13.058], [-1.54, 3.13, -13.077], [0.174, 4.824, -13.039], [0.845, 3.011, -11.649], [0.173, 8.141, -11.146], [-1.792, 5.427, -11.133], [1.429, 5.467, -10.562], [-0.751, 3.042, -9.402], [0.029, 0.974, -9.321], [-0.344, 5.291, -9.299], [-1.079, 7.321, -8.968], [-0.01, 10.425, -7.548], [-0.006, 8.429, -7.418], [0.011, 5.098, -7.328], [0.033, 3.175, -7.335], [-1.6, 5.844, -6.525], [1.601, 5.798, -6.506], [1.559, 7.751, -6.441], [-1.607, 7.804, -6.302], [1.601, 5.22, -4.599], [1.596, 3.266, -4.556], [-1.6, 5.186, -4.605], [-1.597, 3.227, -4.636], [0.0, 2.599, -3.682], [0.0, 0.642, -3.682], [0.0, 7.792, -3.682], [0.0, 5.836, -3.682], [0.0, 0.002, -1.841], [0.0, 8.433, -1.841], [0.0, 5.196, -1.841], [0.0, 3.239, -1.841], [1.594, 2.599, -0.92], [-1.594, 5.836, -0.92], [-1.594, 2.599, -0.92], [1.594, 5.836, -0.92], [-1.594, 5.196, 0.92], [-1.594, 3.239, 0.92], [1.594, 5.196, 0.92], [1.594, 3.239, 0.92], [0.0, 7.792, 1.841], [0.0, 5.836, 1.841], [0.0, 2.599, 1.841], [0.0, 0.642, 1.841], [0.0, 5.196, 3.682], [0.0, 3.239, 3.682], [0.0, 0.002, 3.682], [0.0, 8.433, 3.682], [-1.591, 2.603, 4.585], [1.602, 5.84, 4.601], [1.592, 2.594, 4.584], [-1.605, 5.833, 4.615], [1.635, 5.197, 6.414], [-1.626, 5.199, 6.446], [-1.591, 3.251, 6.444], [1.597, 3.247, 6.44], [0.007, 5.83, 7.272], [0.002, 7.806, 7.295], [0.001, 2.64, 7.376], [-0.007, 0.664, 7.438], [0.034, 3.373, 9.193], [0.038, 7.901, 9.231], [0.189, 5.581, 9.32], [2.909, 5.495, 9.441], [-1.706, 5.596, 10.243], [1.527, 2.609, 10.517], [-1.651, 3.398, 10.531], [-1.486, 5.593, 12.442], [0.302, 4.013, 12.504], [0.3, 7.177, 12.503], [-0.503, 1.706, 12.596], [-0.498, 9.484, 12.602], [-1.61, 7.734, 14.509], [-1.608, 3.454, 14.538], [0.736, 5.596, 14.67], [0.152, 0.401, 14.579], [0.19, 7.365, 16.62], [0.241, 3.811, 16.625], [-1.444, 5.596, 16.6], [2.596, 4.346, 16.606], [-0.6, 1.65, 16.598], [-1.604, 7.76, 18.739], [-1.623, 3.457, 18.609], [0.722, 5.602, 18.658], [0.156, 0.427, 18.616]]}, "structure_relaxed_in_r2scan": {"lattice_angstrom": [[3.188, 5.194, 0.0], [-3.188, 5.194, 0.0], [0.117, 2.558, 33.821]], "species": ["Cu", "Cu", "Si", "Cu", "Si", "Cu", "Ga", "Zr", "Zr", "Zr", "N", "N", "Zr", "Ga", "N", "Ga", "N", "N", "N", "Ga", "Ga", "Ga", "N", "Ga", "N", "Ga", "N", "Ga", "N", "Ga", "N", "Ga", "N", "Ga", "N", "Ga", "N", "Ga", "N", "Ga", "N", "Ga", "N", "Ga", "N", "Ga", "N", "Ga", "N", "Ga", "N", "Ga", "N", "Ga", "Ga", "N", "N", "N", "Ga", "Ga", "N", "N", "N", "Zr", "Ga", "N", "Zr", "Zr", "Cu", "Si", "Si", "Cu", "Cu", "Zr", "Zr", "Zr", "Cu", "Si", "Si", "Cu", "Cu", "Cu", "Zr", "Zr", "Zr", "Cu"], "cartesian_positions_angstrom": [[-0.659, 6.973, -13.214], [2.526, 4.296, -13.13], [-0.004, 1.289, -13.047], [-1.506, 3.089, -13.062], [0.148, 4.799, -13.023], [0.883, 2.988, -11.663], [0.173, 8.119, -11.146], [-1.786, 5.408, -11.079], [1.43, 5.494, -10.622], [-0.696, 3.025, -9.434], [0.031, 0.948, -9.304], [-0.322, 5.27, -9.296], [-1.093, 7.306, -8.971], [-0.01, 10.426, -7.539], [-0.017, 8.44, -7.389], [0.017, 5.09, -7.344], [0.032, 3.167, -7.322], [-1.591, 5.846, -6.495], [1.596, 5.811, -6.489], [1.564, 7.763, -6.452], [-1.593, 7.813, -6.315], [1.6, 5.22, -4.611], [1.595, 3.266, -4.547], [-1.599, 5.189, -4.62], [-1.597, 3.231, -4.619], [0.0, 2.599, -3.682], [0.0, 0.642, -3.682], [0.0, 7.792, -3.682], [0.0, 5.836, -3.682], [0.0, 0.002, -1.841], [0.0, 8.433, -1.841], [0.0, 5.196, -1.841], [0.0, 3.239, -1.841], [1.594, 2.599, -0.92], [-1.594, 5.836, -0.92], [-1.594, 2.599, -0.92], [1.594, 5.836, -0.92], [-1.594, 5.196, 0.92], [-1.594, 3.239, 0.92], [1.594, 5.196, 0.92], [1.594, 3.239, 0.92], [0.0, 7.792, 1.841], [0.0, 5.836, 1.841], [0.0, 2.599, 1.841], [0.0, 0.642, 1.841], [0.0, 5.196, 3.682], [0.0, 3.239, 3.682], [0.0, 0.002, 3.682], [0.0, 8.433, 3.682], [-1.59, 2.6, 4.608], [1.59, 5.842, 4.556], [1.592, 2.586, 4.603], [-1.596, 5.832, 4.575], [1.644, 5.203, 6.407], [-1.666, 5.214, 6.456], [-1.588, 3.263, 6.441], [1.601, 3.25, 6.434], [-0.004, 5.832, 7.237], [0.009, 7.81, 7.296], [0.004, 2.581, 7.372], [-0.035, 0.687, 7.321], [0.122, 3.417, 9.181], [0.122, 7.786, 9.248], [0.231, 5.577, 9.267], [2.767, 5.602, 10.579], [-1.616, 5.597, 10.313], [1.551, 2.602, 10.472], [-1.635, 3.398, 10.477], [-1.416, 5.603, 12.513], [0.267, 3.892, 12.601], [0.264, 7.32, 12.607], [-0.556, 1.7, 12.68], [-0.554, 9.509, 12.68], [-1.606, 7.721, 14.628], [-1.605, 3.486, 14.639], [0.783, 5.602, 14.66], [0.176, 0.41, 14.622], [0.246, 7.35, 16.666], [0.265, 3.849, 16.667], [-1.399, 5.606, 16.661], [2.63, 4.345, 16.649], [-0.558, 1.664, 16.645], [-1.596, 7.737, 18.731], [-1.601, 3.477, 18.662], [0.775, 5.606, 18.716], [0.174, 0.419, 18.662]]}}], "notes_on_the_results": {"notes": ["in cell 1 one or more of the contact's atoms have at least four N neighbours, as in their nitride, which the mixed layer's thickness can miss; the barrier is that of this reacted interface", "in cell 1 the two interfaces together hold much more N than the semiconductor's formula gives, as the search could add and remove atoms; a real contact with less N to draw on could have another barrier", "at electron barriers under 0.29 eV the Fermi level is inside r²SCAN's own conduction band, whose electrons may hold the barrier up", "in its cell the two crystals have mixed, so the interface isn't abrupt: the barrier there is that of the mixed layer found, and not of the contact's own crystal and face, and the interface energy includes the heat of that reaction, as far as this thin cell and short search let it go", "the search could add or remove atoms at the chemical potentials given, as if from a reservoir, and the interface energy includes what that gained; had the two crystals been their only source, with pure elements left over, the same cells would give 1.18 J/m², or less if those elements reacted in turn"]}, "run_times": ["structure search with the learned potential PET-MAD (86 atoms): 486 s on 16 vCPUs (AMD EPYC).", "r²SCAN relaxation in our DFT code (86 atoms): 194 s on 16 vCPUs (AMD EPYC).", "r²SCAN single point in our DFT code (86 atoms): 359 s on 16 vCPUs (AMD EPYC)."]}